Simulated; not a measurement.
{"formula": "C24H32O5", "space_group": "P1", "property": "spin–orbit splittings at the band edges", "method": {"name": "r²SCAN with spin–orbit coupling", "program": "dft", "known_error": "In our tests on 11 semiconductors with no atom heavier than tellurium, r²SCAN's split-off energies were typically 5% under the measured ones (in Carrier and Wei, arXiv:cond-mat/0403409), while its gaps are usually too narrow, and its spin splittings have had only one test against measurement (Sakano et al., arXiv:1205.3005)."}, "notes": ["The bands, and so the gap, were made self-consistent with spin–orbit coupling, with no atom moved.", "Coordinates of k are in the reciprocal axes of the conventional cell.", "The remaining notes are on the crystal's structure and ground state.", "In a crystal of molecules, the gap in r²SCAN+rVV10 was typically 35 to 45% narrower than by G₀W₀ in our tests."], "values": {"r²SCAN_gap_without_the_coupling_eV": 3.61, "r²SCAN_gap_with_the_coupling_eV": 3.61, "valence_top_at": "zone-boundary point k = (0.5, 0.5, 0.5)", "conduction_bottom_at": "zone-boundary point k = (0.5, 0.5, 0.5)", "valence_spin_splitting_meV": 0, "valence_spin_splitting_coefficient_α_eV_Å": "under 0.05", "conduction_spin_splitting_meV": 0, "conduction_spin_splitting_coefficient_α_eV_Å": "under 0.05"}, "structure": {"cell": {"a": 5.472, "b": 8.143, "c": 12.202, "alpha": 88.21, "beta": 87.54, "gamma": 75.1}, "sites": [["C", "1a", 0, 0, 0], ["C", "1a", 0.0154, 0.6153, 0.5043], ["C", "1a", 0.0636, 0.5245, 0.2573], ["C", "1a", 0.1141, 0.208, 0.7423], ["C", "1a", 0.1736, 0.4236, 0.3602], ["C", "1a", 0.2396, 0.2321, 0.3398], ["C", "1a", 0.3242, 0.1191, 0.4408], ["C", "1a", 0.3908, 0.9321, 0.4104], ["C", "1a", 0.3742, 0.1308, 0.1596], ["C", "1a", 0.4905, 0.5881, 0.7118], ["C", "1a", 0.4902, 0.721, 0.7804], ["C", "1a", 0.5359, 0.2352, 0.9816], ["C", "1a", 0.5449, 0.1631, 0.4946], ["C", "1a", 0.5762, 0.1253, 0.0724], ["C", "1a", 0.6654, 0.5505, 0.6241], ["C", "1a", 0.6689, 0.8147, 0.762], ["C", "1a", 0.6942, 0.6036, 0.1315], ["C", "1a", 0.7225, 0.2292, 0.8995], ["C", "1a", 0.79, 0.5241, 0.2399], ["C", "1a", 0.8117, 0.0078, 0.0805], ["C", "1a", 0.8414, 0.6452, 0.6039], ["C", "1a", 0.844, 0.7765, 0.6746], ["C", "1a", 0.8695, 0.571, 0.0327], ["C", "1a", 0.9558, 0.1109, 0.9089], ["H", "1a", 0.0314, 0.6237, 0.0435], ["H", "1a", 0.0683, 0.3404, 0.7681], ["H", "1a", 0.074, 0.198, 0.3085], ["H", "1a", 0.1836, 0.9102, 0.0069], ["H", "1a", 0.1843, 0.464, 0.1883], ["H", "1a", 0.21, 0.611, 0.5259], ["H", "1a", 0.2284, 0.706, 0.2221], ["H", "1a", 0.1613, 0.1437, 0.4989], ["H", "1a", 0.2338, 0.8985, 0.3722], ["H", "1a", 0.1916, 0.2067, 0.1307], ["H", "1a", 0.2921, 0.1778, 0.6947], ["H", "1a", 0.3519, 0.4569, 0.3749], ["H", "1a", 0.3533, 0.0025, 0.1792], ["H", "1a", 0.3509, 0.5153, 0.7253], ["H", "1a", 0.3512, 0.7527, 0.8475], ["H", "1a", 0.3545, 0.3272, 0.9736], ["H", "1a", 0.4385, 0.851, 0.4836], ["H", "1a", 0.5552, 0.903, 0.3533], ["H", "1a", 0.4855, 0.2888, 0.5304], ["H", "1a", 0.6179, 0.0709, 0.5599], ["H", "1a", 0.6668, 0.4483, 0.5695], ["H", "1a", 0.6694, 0.9181, 0.8158], ["H", "1a", 0.6672, 0.5912, 0.3061], ["H", "1a", 0.6852, 0.3169, 0.8301], ["H", "1a", 0.6998, 0.1619, 0.4347], ["H", "1a", 0.7708, 0.6268, 0.9597], ["H", "1a", 0.7666, 0.3939, 0.2407], ["H", "1a", 0.848, 0.9217, 0.1511], ["H", "1a", 0.9422, 0.4336, 0.0233], ["H", "1a", 0.9833, 0.8497, 0.6605], ["H", "1a", 0.9571, 0.722, 0.446], ["H", "1a", 0.9616, 0.1914, 0.6919], ["O", "1a", 0.0708, 0.698, 0.2604], ["O", "1a", 0.1503, 0.0939, 0.8339], ["O", "1a", 0.4375, 0.2035, 0.2563], ["O", "1a", 0.4754, 0.6883, 0.1235], ["O", "1a", 1.0105, 0.4602, 0.4548]], "relaxed_in": "r²SCAN+rVV10", "starting_structure": "a measured one from the Crystallography Open Database"}, "ground_state": {"method": "r²SCAN+rVV10", "program": "dft", "energy_above_hull_meV_per_atom": 167, "magnetic_order": "none"}, "notes_on_the_results": {"notes": ["Without the coupling, neither edge is a threefold level that lies clear of the other bands, so no split-off energy is given.", "Spins at the valence edge: the band's two branches lie within 1 meV of each other. Near the zone-boundary point k = (0.5, 0.5, 0.5) they have no splitting that is linear in k, or one with a coefficient under 0.05 eV Å.", "Spins at the conduction edge: the band's two branches lie within 1 meV of each other. Near the zone-boundary point k = (0.5, 0.5, 0.5) they have no splitting that is linear in k, or one with a coefficient under 0.05 eV Å.", "The remaining notes are on the crystal's structure and ground state.", "Its volume ends 6% smaller than in the measured structure from which it began. The calculation leaves out thermal and zero-point expansion."]}, "run_times": {"this_property": ["r²SCAN single point, 2 runs (61 atoms): 12 s (24 k-points) and 29 s (96 k-points) on 16 vCPUs.", "r²SCAN single point with band energies, 2 runs (61 atoms, 24 k-points): 32 s (bands at 60 k-points) and 72 s (bands at 82 k-points) on 16 vCPUs (Intel Xeon).", "r²SCAN+SOC single point with band energies (61 atoms, 24 k-points, with a search for the band edges over many further k-points): 3.6 min on 16 vCPUs (Intel Xeon).", "Together these used 97 vCPU-minutes."]}}